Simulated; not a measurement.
{"formula": "Mn2CrSe3S", "space_group": "Cm", "property": "phonon spectrum", "method": {"name": "harmonic phonons by finite displacements in r²SCAN", "program": "The DFT code for the forces and phonopy 4.13 for the dynamical matrices, with our own scripts for the force constants, their interpolation and the sums", "known_error": "In our tests on crystals that r²SCAN makes magnetic metals, the highest optical frequency at Γ, without any longitudinal shift, was typically 4% from the measured one and at worst 19% (12 crystals), but it gave a stable ferromagnet (hcp Co) a large imaginary mode in two programs. Those tests had phonopy's usual interpolation, and not this one, which hasn't been tested against measurement. It's least sure for the softest sound waves, which it can make too stiff or too soft, and so for the displacements, above all in layers, chains or molecules."}, "notes": ["The force constants are from frozen waves at 12 distinct wavevectors, on a superlattice that is at least 14 Å across.", "Its magnetic state has less symmetry than its space group, as has any distortion that comes with it, which can split modes, and where it makes two kinds of one named point, the softer is listed.", "The electrons are smeared by 0.15 eV, which weakens any anomaly that comes from the Fermi surface.", "The sums over the modes are given whether or not the crystal survives to each temperature, and leave out anharmonicity, thermal expansion, the electrons' part and the spins' part.", "The k-points can move a metal's low modes far: in our tests a denser mesh raised one by half in one metal, and made a large imaginary one real in another.", "An instability that the Fermi surface causes between the calculated wavevectors could be missed, as could a weak one to a uniform strain.", "The Debye temperature is that of a Debye spectrum with the same mean frequency, and can lie far from the usual one, which rests on the sound waves.", "Wavevectors q are in the reciprocal axes of the conventional cell.", "The remaining notes are on the crystal's structure and ground state.", "Without a U, r²SCAN can turn an insulating sulfide or selenide with moments into a metal, as r²SCAN did GaV₄S₈ in our tests, though most such metals had no gap in HSE06 either.", "r²SCAN can give a metal moments that are too large, or that the real one lacks, and can choose the wrong order."], "caution": "The crystal's structure or ground state is in some doubt; see the notes after the results.", "values": {"has_imaginary_modes": false, "highest_frequency_cm-1": 307, "optical_frequencies_at_gamma_cm-1": [91, 98, 110, 120, 140, 143, 147, 160, 164, 175, 190, 210, 210, 238, 260, 270, 297, 307], "frequencies_at_zone_boundary_cm-1": {"q = (0, 0, 1/2)": [47, 57, 74, 79, 92, 102, 110, 118, 145, 146, 155, 176, 181, 190, 205, 217, 238, 260, 268, 294, 302], "q = (1, 0, 0)": [48, 56, 63, 82, 86, 96, 114, 125, 136, 143, 151, 163, 175, 192, 207, 208, 241, 256, 273, 293, 306], "q = (1, 0, 1/2)": [49, 62, 72, 82, 102, 107, 115, 126, 141, 146, 153, 168, 180, 186, 201, 213, 241, 256, 272, 293, 299], "q = (1/2, 1/2, 1/2)": [78, 87, 90, 101, 107, 121, 125, 139, 142, 144, 154, 178, 186, 192, 201, 206, 230, 250, 268, 299, 302], "q = (1/2, 1/2, 0)": [81, 92, 101, 106, 110, 114, 124, 136, 139, 154, 164, 169, 186, 192, 202, 206, 232, 246, 267, 294, 299]}, "dispersion_cm-1": {"(ζ, 0, 0)": {"ζ = 0": [0, 0, 0, 91, 98, 110, 120, 140, 143, 147, 160, 164, 175, 190, 209, 210, 238, 260, 270, 297, 307], "ζ = 1/4*": [14, 17, 28, 88, 98, 109, 118, 136, 142, 149, 158, 164, 179, 189, 209, 210, 239, 259, 270, 296, 306], "ζ = 1/2*": [27, 33, 54, 82, 97, 106, 114, 130, 139, 149, 153, 164, 180, 188, 208, 209, 240, 258, 271, 295, 306], "ζ = 3/4*": [40, 48, 70, 75, 91, 99, 113, 126, 137, 146, 151, 164, 177, 191, 207, 208, 241, 257, 272, 293, 306], "ζ = 1": [48, 56, 63, 82, 86, 96, 114, 125, 136, 143, 151, 163, 175, 192, 207, 208, 241, 256, 273, 293, 306]}, "(0, ζ, 0)": {"ζ = 0": [0, 0, 0, 91, 98, 110, 120, 140, 143, 147, 160, 164, 175, 190, 209, 210, 238, 260, 270, 297, 307], "ζ = 1/4*": [51, 55, 84, 96, 108, 116, 123, 137, 142, 153, 160, 161, 177, 189, 203, 209, 241, 254, 263, 296, 301], "ζ = 1/2*": [84, 93, 96, 105, 110, 119, 128, 136, 141, 156, 163, 164, 185, 190, 202, 206, 230, 248, 268, 294, 297], "ζ = 3/4*": [66, 77, 82, 93, 105, 113, 129, 137, 147, 153, 159, 165, 176, 187, 203, 205, 238, 252, 260, 295, 300], "ζ = 1": [48, 56, 63, 82, 86, 96, 114, 125, 136, 143, 151, 163, 175, 192, 207, 208, 241, 256, 273, 293, 306]}, "(0, 0, ζ)": {"ζ = 0": [0, 0, 0, 91, 98, 110, 120, 140, 143, 147, 160, 164, 175, 190, 209, 210, 238, 260, 270, 297, 307], "ζ = 1/8*": [17, 18, 31, 89, 96, 107, 120, 139, 143, 146, 156, 167, 177, 192, 208, 211, 238, 260, 269, 296, 306], "ζ = 1/4*": [32, 35, 60, 84, 90, 103, 115, 135, 144, 146, 153, 172, 179, 195, 206, 212, 238, 260, 269, 295, 304], "ζ = 3/8*": [43, 49, 76, 82, 87, 101, 109, 127, 145, 146, 154, 175, 180, 193, 205, 215, 238, 260, 268, 295, 302], "ζ = 1/2": [47, 57, 74, 79, 92, 102, 110, 118, 145, 146, 155, 176, 181, 190, 205, 217, 238, 260, 268, 294, 302]}}, "density_of_states": {"bin_width_cm-1": 20, "percent_of_modes": [0, 1, 3, 6, 10, 10, 9, 13, 9, 7, 9, 3, 7, 5, 6, 3]}, "mean_frequency_cm-1": 168, "mean_frequency_by_element_cm-1": {"Mn": 152, "Cr": 211, "Se": 141, "S": 236}, "debye_temperature_of_the_mean_frequency_K": 322, "widest_gap_cm-1": 20, "branch_groups": [{"branches": 16, "range_cm-1": [0, 217], "kinetic_energy_percent": {"Se": 53, "Mn": 34}}, {"branches": 3, "range_cm-1": [227, 273], "kinetic_energy_percent": {"Cr": 46, "S": 25, "Se": 18, "Mn": 11}}, {"branches": 2, "range_cm-1": [293, 307], "kinetic_energy_percent": {"S": 63, "Cr": 22, "Mn": 13}}], "zero_point_energy_meV_per_atom": 31.2, "vibrational_free_energy_meV_per_atom": {"50 K": 31, "100 K": 27, "200 K": 8, "298 K": -22, "600 K": -156, "1000 K": -393}, "vibrational_entropy_J_per_K_mol_atoms": {"50 K": 3.3, "100 K": 11.2, "200 K": 24.4, "298 K": 33.5, "600 K": 50.4, "1000 K": 63.0}, "isochoric_heat_capacity_J_per_K_mol_atoms": {"50 K": 7.1, "100 K": 15.7, "200 K": 21.8, "298 K": 23.4, "600 K": 24.6, "1000 K": 24.8}, "isochoric_specific_heat_at_298_K_J_per_g_K": 0.381, "mean_on_site_force_constant_N_per_m": {"Mn": 87, "Cr": 153, "Se": 105, "S": 116}, "rms_displacement_along_one_axis_at_298_K_Å": {"Mn": 0.105, "Cr": 0.088, "Se": 0.093, "S": 0.098}, "rms_displacement_along_one_axis_at_0_K_Å": {"Mn": 0.049, "Cr": 0.044, "Se": 0.042, "S": 0.052}, "rms_displacement_by_axis_at_298_K_Å": {"Mn": {"a": 0.1, "b": 0.11, "c": 0.104}, "Cr": {"a": 0.089, "b": 0.088, "c": 0.084}, "Se": {"a": 0.096, "b": 0.09, "c": 0.091}, "S": {"a": 0.099, "b": 0.102, "c": 0.092}}}, "structure": {"cell": {"a": 13.532, "b": 3.656, "c": 6.338, "beta": 117.81}, "sites": [["Mn", "2a", 0, 0, 0], ["Mn", "2a", 0.2638, 0, 0.2138], ["Cr", "2a", 0.5205, 0, 0.4701], ["Se", "2a", 0.1412, 0, 0.445], ["Se", "2a", 0.6255, 0, 0.9292], ["Se", "2a", 0.8985, 0, 0.5287], ["S", "2a", 0.3958, 0, 0.0519]], "relaxed_in": "r²SCAN", "starting_structure": "a calculated one, made by putting other elements into a structure from the Materials Project or the Crystallography Open Database and relaxing it with the learned potential PET-OMat"}, "ground_state": {"method": "r²SCAN", "program": "dft", "energy_above_hull_meV_per_atom": 41, "magnetic_order": "antiferromagnetic"}, "notes_on_the_results": {"notes": ["For the interpolation, each force constant is shared among its pair's periodic images, with weights that fall as the seventh power of their distance, and the shares are then adjusted to meet Born and Huang's conditions of rotational invariance and zero stress. That leaves the modes at the superlattice's own wavevectors as they were calculated.", "The zone's boundary is listed only where a wave doubles the cell. The softest mode there has 50% of its kinetic energy on Se, 27% on Mn and 13% on Cr, and moves the atoms mostly along a.", "The forces are those of its calculated antiferromagnetic order at 0 K.", "The dispersion's lines are in the reciprocal axes of the conventional cell, and run from Γ up to the wave that doubles the primitive cell. A point with * is interpolated, which is least sure for the lowest branches, and can make a real mode imaginary, or an imaginary one real. The moments make some equivalent directions unlike. Each line is only one of those, and its indices don't say which.", "The remaining notes are on the crystal's structure and ground state.", "In its magnetic order, a distortion strains the crystal by up to 1.4% and shifts atoms by up to 0.05 Å, which is averaged out in the structure that is given."]}, "run_times": {"this_property": ["r²SCAN single point, 274 runs (spin-polarised): from 43 s (14 atoms, 8×8×8 k-mesh) to 20 min (28 atoms, 256 k-points) on 16 vCPUs, summing to 22 h.", "phonopy, phonon spectrum and thermal properties from given force constants (7 atoms): 1 s on 4 vCPUs (AMD EPYC).", "phonopy, phonon spectrum and thermal properties from given force constants (7 atoms): 3 s on 1 vCPU (Intel Xeon).", "phonopy, phonon density of states from given force constants (7 atoms): 1 s on 1 vCPU (Intel Xeon).", "phonopy, phonon dispersion from given force constants (7 atoms): 1 s on 1 vCPU (Intel Xeon).", "Together these used 350 vCPU-hours."]}}